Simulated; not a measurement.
{"formula": "Li4FeAsO6", "space_group": "C2", "property": "effective masses", "method": {"name": "r²SCAN+U without spin–orbit coupling or phonons, as the bare bands' conductivity masses, averaged over each edge's carriers at 300 K", "program": "The DFT code and BoltzTraP2 26.3.1"}, "notes": ["A carrier's mass is the harmonic mean over directions.", "The distance to the next band is the least at one k-point, among the states within 0.1 eV of the edge.", "The masses are averaged over magnetic domains.", "The moments are held in their order, which a real crystal may have lost at 300 K. Another order, even of nearly the same energy, can halve or double a heavy mass.", "These masses can depend strongly on the U, and with the same U two codes differed by a quarter in one of our tests. Real carriers in such a crystal may hop as small polarons, which are left out.", "The remaining notes are on the crystal's structure and ground state.", "In our tests on oxides, the gap in r²SCAN with a U missed measured ones by 0.5 eV on average, and was about as often too wide as too narrow.", "r²SCAN+U can choose the wrong magnetic order, or give one to a crystal that really has none."], "caution": "Some of these results are doubtful; see the notes after them.", "structure": {"cell": {"a": 5.026, "b": 8.692, "c": 5.044, "beta": 109.71}, "sites": [["Li", "2a", 0, 0, 0], ["Li", "2a", 0, 0.3254, 0], ["Li", "2a", 0, 0.6482, 0], ["Li", "2b", 0, 0.1599, 0.5], ["Fe", "2b", 0, 0.8261, 0.5], ["As", "2b", 0, 0.4922, 0.5], ["O", "4c", 0.2164, 0.647, 0.727], ["O", "4c", 0.2273, 0.4872, 0.2804], ["O", "4c", 0.2352, 0.3454, 0.7259]], "relaxed_in": "r²SCAN+U (U = 2.5 eV on Fe)", "starting_structure": "a calculated one from the Open Quantum Materials Database"}, "values": {"electron_mass_mₑ": 9.4, "electron_masses_by_direction_mₑ": {"along b": 4.8, "at 10° from a": 11, "at 10° from the normal to the ab plane": 41}, "electron_density_of_states_mass_mₑ": 12, "effective_density_of_conduction_states_at_300_K_per_cm3": 1e+21, "distance_to_the_next_conduction_band_of_its_spin_eV": 0.06, "hole_mass_mₑ": 5.0, "hole_masses_by_direction_mₑ": {"along b": 4.3, "at 10° from [101]": 5.2, "at 10° from [10−1]": 5.6}, "hole_density_of_states_mass_mₑ": 6.4, "effective_density_of_valence_states_at_300_K_per_cm3": 4.1e+20, "distance_to_the_next_valence_band_of_its_spin_eV": 0.04}, "ground_state": {"method": "r²SCAN+U", "program": "dft", "energy_above_hull_meV_per_atom": 72, "magnetic_order": "antiferromagnetic"}, "notes_on_the_results": {"notes": ["The magnetic cell is twice as large as the crystal's primitive cell. That folds the bands, so the next band can be the same one, brought from another wavevector."], "on_the_method": {"known_error": "We have no test on magnets or on bands as narrow as its electrons' and holes', whose masses depend strongly on the functional and the U, and whose real carriers often hop as small polarons."}}, "run_times": {"this_property": ["r²SCAN+U single point with band energies, 6 runs (24 atoms, 256 k-points, spin-polarised): from 40 s (bands at 2 k-points) to 2.4 min (bands at 320 k-points) on 16 vCPUs (Intel Xeon), summing to 7.8 min.", "BoltzTraP2, band interpolation and Boltzmann transport (24 atoms, 10 bands, 401 irreducible k-points): 9 s on 4 vCPUs (AMD EPYC).", "Together these used 2.1 vCPU-hours."]}}